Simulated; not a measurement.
{"formula": "YPt2Zn4", "space_group": "P4_2/mnm", "property": "plasma frequency and Fermi velocity", "method": {"name": "r²SCAN", "program": "The DFT code and BoltzTraP2 26.3.1", "known_error": "In our tests on 28 metals, its plasma frequencies missed the measured ones by 13% in the median and were mostly too high, most of all in the magnets Fe and FeSn, at 1.7 and 2.6 times the measured."}, "notes": ["BoltzTraP2 interpolated the bands from 3913 irreducible k-points. The sums over the Fermi surface are at 300 K, without spin–orbit coupling. The plasma frequency is Drude's, unscreened. All electrons are taken to have one mean free path λ, which isn't calculated. Correlations that make electrons heavier are left out."], "values": {"plasma_frequency_eV": 5.07, "rms_fermi_velocity_1e5_m_per_s": 7.03, "resistivity_times_mean_free_path_1e-16_ohm_m2": 14.3, "lowest_plasma_frequency_eV": 4.6, "highest_plasma_frequency_eV": 5.91, "resistivity_times_mean_free_path_along_best_axis_1e-16_ohm_m2": 11.4, "resistivity_times_mean_free_path_along_worst_axis_1e-16_ohm_m2": 16.3}, "structure": {"cell": {"a": 7.424, "c": 4.248}, "sites": [["Y", "2a", 0, 0, 0], ["Pt", "4f", 0.2848, 0.2848, 0], ["Zn", "8i", 0.1454, 0.5992, 0]], "relaxed_in": "r²SCAN", "starting_structure": "a calculated one from the Alexandria database"}, "ground_state": {"method": "r²SCAN", "program": "dft", "energy_above_hull_meV_per_atom": 0, "magnetic_order": "none"}, "notes_on_the_results": {"notes": ["The plasma frequency is 4.60 eV in the ab plane and 5.91 along c, with a root mean square of 5.07. On their own k-mesh, these sums have 0.33 states per eV and atom at the Fermi level.", "The resistivity times λ is 16.3 × 10⁻¹⁶ Ω m² in the ab plane and 11.4 along c, with a harmonic mean of 14.3."]}, "run_times": {"this_property": ["r²SCAN single point with band energies (14 atoms, 192 k-points, bands at 42 k-points): 24 s on 4 vCPUs (AMD EPYC).", "r²SCAN single point with band energies, 14 runs (14 atoms, 192 k-points): from 11 s (bands at 100 k-points) to 45 s (bands at 978 k-points) on 16 vCPUs (AMD EPYC), summing to 6.5 min.", "BoltzTraP2, band interpolation and Boltzmann transport, 5 runs (14 atoms): from 4 s (7 bands, 42 irreducible k-points) to 23 s (8 bands, 1,500 irreducible k-points) on 4 vCPUs (AMD EPYC), summing to 62 s.", "BoltzTraP2, band interpolation and Boltzmann transport (14 atoms, 8 bands, 3,913 irreducible k-points): 91 s on 32 vCPUs (AMD EPYC).", "Together these used 2.6 vCPU-hours."]}}